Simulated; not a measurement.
{"formula": "Ba3CuSb2O9", "space_group": "Cc", "property": "Bader charges", "method": {"name": "r²SCAN+U (U = 3 eV on Cu), with Bader's analysis of the density", "program": "our DFT code", "known_error": "In our tests on over 100 crystals, our DFT code's and VASP's mean charges of an element differed by 0.01 e in the median, and by about 0.3 e at most, in perchlorates, where our DFT code's match a calculation with all the electrons."}, "notes": ["Sites are numbered by element in the order of the structure's list, and are given only where an element's atoms differ by 0.05 e or more.", "A Bader charge is not an oxidation state: in a salt it's usually smaller, and in an alloy it also counts how the atoms share the space.", "Our own script averages the atoms' charges, and gives any maximum of the density on a bond between two like atoms of a non-metal or metalloid to those atoms.", "The values leave out spin–orbit coupling.", "The remaining notes are on the crystal's structure and ground state.", "In our tests on ten oxides and oxychlorides of divalent Cu, the gap in r²SCAN with a U missed measured ones by 0.4 eV on average, and was from 1.0 too narrow to 0.4 too wide.", "r²SCAN+U can choose the wrong magnetic order, or give one to a crystal that really has none.", "With a U, an order of the d orbitals can distort a crystal far more than it really does."], "structure": {"cell": {"a": 5.822, "b": 10.03, "c": 14.442, "beta": 91.73}, "sites": [["Ba", "4a", 0, 0.0036, 0], ["Ba", "4a", 0.0058, 0.3295, 0.8657], ["Ba", "4a", 0.0111, 0.3407, 0.1706], ["Cu", "4a", 0.006, 0.3374, 0.4057], ["Sb", "4a", 0.0001, 0.3251, 0.5944], ["Sb", "4a", 0.0145, 0.0079, 0.257], ["O", "4a", 0.0053, 0.1723, 0.3289], ["O", "4a", 0.0297, 0.1591, 0.6742], ["O", "4a", 0.2139, 0.2508, 0.5037], ["O", "4a", 0.2432, 0.2558, 0.0266], ["O", "4a", 0.248, 0.0728, 0.8393], ["O", "4a", 0.272, 0.4296, 0.3267], ["O", "4a", 0.2756, 0.412, 0.6633], ["O", "4a", 0.2766, 0.0868, 0.1819], ["O", "4a", 0.489, 0.0214, 0.009]], "relaxed_in": "r²SCAN+U (U = 3 eV on Cu)", "starting_structure": "a calculated one from the Materials Project"}, "values": {"mean_charges_e": {"Ba": 1.61, "Cu": 1.21, "Sb": 3.01, "O": -1.34}, "charges_of_unlike_sites_e": {"O1": -1.34, "O2": -1.36, "O3": -1.29, "O4": -1.35, "O5": -1.34, "O6": -1.35, "O7": -1.36, "O8": -1.36, "O9": -1.29}, "mean_basin_volumes_Å3": {"Ba": 22.0, "Cu": 8.9, "Sb": 8.9, "O": 13.1}}, "ground_state": {"method": "r²SCAN+U", "program": "our DFT code", "energy_above_hull_meV_per_atom": 0, "magnetic_order": "antiferromagnetic"}, "notes_on_the_results": {"notes": ["The remaining notes are on the crystal's structure and ground state.", "The crystal's relaxation began in space group P6_3mc with 30 atoms in the primitive cell, and didn't keep that symmetry."]}, "run_times": {"this_property": ["Our DFT code, r²SCAN+U single point with Bader charges (60 atoms, 48 k-points, spin-polarised): 5.2 min on 16 vCPUs (AMD EPYC)."]}}